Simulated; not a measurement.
{"formula": "Sc3AsOS", "space_group": "P2_1/m", "property": "relaxed structure and formation energy", "method": {"name": "r²SCAN", "program": "dft", "known_error": "On compounds other than oxides and halides in our tests, it missed measured formation enthalpies by 0.06 eV per atom and volumes by 1.6% on average. Its competing phases and elements may have used any of our builds. Put on one zero, their energies agreed within 0.13 meV per atom in nine of ten, but about one magnetic run in fifty ended in another state."}, "notes": ["A learned potential took the relaxation's first steps, and DFT finished it. No distortion of lower symmetry was looked for, except any that an order of spins or orbitals brings, so the crystal may be unstable against one.", "The hull is built from a list of measured and predicted phases of these elements, in the same method. Most of those were relaxed by a learned potential and then loosely by DFT, which in a few left the potential's cell as it was.", "In our tests the cohesive energies of 22 transition metals missed by 0.4 eV per atom on average, and a compound carries its elements' errors in proportion.", "The states at the Fermi level are averaged over about 0.1 eV.", "A label such as Sc1 counts that element's sites, in the structure's order.", "Our list of phases has no other structure of this formula, so none was compared."], "values": {"formation_energy_eV_per_atom": -2.226, "energy_above_hull_meV_per_atom": 102, "cohesive_energy_eV_per_atom": 5.68, "band_gap_eV": 0.0, "states_at_fermi_level_per_eV_per_atom": 0.42, "unenhanced_sommerfeld_coefficient_mJ_per_K2_per_mol_of_atoms": 1.0, "density_g_per_cm3": 3.89, "volume_Å3_per_atom": 18.33, "magnetic_order": "none", "dimensions_of_bonding": 3, "is_polar": false, "nearest_neighbours_Å": {"Sc–O": 2.06, "Sc–S": 2.58, "Sc–As": 2.66}, "neighbours": {"Sc1": "3 S (1 at 2.58 and 2 at 2.61 Å), 2 As at 2.66 Å and 8 Sc at 3.52 to 3.77 Å", "Sc2": "3 O (2 at 2.06 and 1 at 2.08 Å), 1 S at 2.75 Å, 2 As at 2.98 Å and 6 Sc at 3.17 to 3.52 Å [1 more As at 3.69 Å]", "Sc3": "1 O at 2.11 Å, 2 S at 2.66 Å, 3 As (2 at 2.73 and 1 at 2.78 Å) and 7 Sc at 3.27 to 3.56 Å [ScOS₂As₃ octahedron, angles 80 to 101°]", "As": "7 Sc at 2.66 to 2.98 Å", "O": "4 Sc (2 at 2.06, 1 at 2.08 and 1 at 2.11 Å)", "S": "6 Sc at 2.58 to 2.75 Å"}, "lowest_mixture_of_other_formulas": [{"formula": "Sc3As2", "space_group": "Pnma", "share_of_atoms": 0.278, "formation_energy_eV_per_atom": -1.324, "structure_is_from": "the Materials Project"}, {"formula": "Sc2O3", "space_group": "Ia-3", "share_of_atoms": 0.278, "formation_energy_eV_per_atom": -3.857, "structure_is_from": "the Materials Project"}, {"formula": "ScS", "space_group": "P6_3/mmc", "share_of_atoms": 0.278, "formation_energy_eV_per_atom": -2.123, "structure_is_by_analogy": true}, {"formula": "Sc3As2S", "space_group": "Immm", "share_of_atoms": 0.167, "formation_energy_eV_per_atom": -1.797, "structure_is_from": "OQMD"}], "energy_above_that_mixture_meV_per_atom": 102}, "structure": {"cell": {"a": 7.613, "b": 3.671, "c": 7.98, "beta": 99.48}, "sites": [["Sc", "2e", 0.0947, 0.25, 0.3397], ["Sc", "2e", 0.3291, 0.25, 0.995], ["Sc", "2e", 0.6033, 0.25, 0.3567], ["As", "2e", 0.6653, 0.25, 0.7097], ["O", "2e", 0.6, 0.25, 0.0915], ["S", "2e", 0.1498, 0.25, 0.6669]], "relaxed_in": "r²SCAN", "before_relaxation": {"source": "a calculated one from the Alexandria database", "space_group": "P2_1/m", "cell": {"a": 7.636, "b": 3.684, "c": 8.029, "beta": 99.16}, "sites": [["Sc", "2e", 0.0949, 0.25, 0.3459], ["Sc", "2e", 0.3299, 0.25, 0.9976], ["Sc", "2e", 0.6054, 0.25, 0.3576], ["As", "2e", 0.6652, 0.25, 0.7096], ["O", "2e", 0.6015, 0.25, 0.091], ["S", "2e", 0.1491, 0.25, 0.6704]]}}, "notes_on_the_results": {"notes": ["Through its 2 As and 3 S, Sc1 shares edges with 9 Sc, and corners with 9 Sc (Sc–S/As–Sc 105 to 175°). Through its 2 As, 3 O and 1 S, Sc2 shares a face with 1 Sc, edges with 7 Sc, and corners with 9 Sc (Sc–S/As–Sc 105 to 160°). Through its 3 As, 1 O and 2 S, Sc3 shares a face with 1 Sc, edges with 10 Sc, and corners with 8 Sc (Sc–As/S–Sc 119 to 175°).", "The formation energy is relative to hcp Sc (ferromagnetic in r²SCAN, unlike the real metal; the moments lower that metal by about 40 meV per Sc atom), black As (not its usual form), O₂ molecules and orthorhombic S₈.", "No lower state came from starting with parallel or opposed spins."]}, "run_times": {"relaxation_and_ground_state": ["The learned potential PET-MAD, first guess at the structure, which DFT may not use (12 atoms): 11 s on 4 vCPUs (AMD EPYC).", "r²SCAN single point, 5 runs (12 atoms): from 14 s (150 k-points, light settings) to 24 s (48 k-points, spin-polarised) on 4 vCPUs (AMD EPYC), summing to 87 s.", "r²SCAN single point, 9 runs: from 8 s (12 atoms, 150 k-points, spin-polarised, light settings) to 66 s (24 atoms, 80 k-points, spin-polarised, light settings) on 16 vCPUs (AMD EPYC), summing to 3.4 min.", "r²SCAN relaxation (12 atoms, 180 k-points, 7 steps): 16 s on 16 vCPUs (AMD EPYC).", "r²SCAN single point with band energies (12 atoms, 210 k-points, bands at 311 k-points): 15 s on 16 vCPUs (AMD EPYC).", "Together these used 69 vCPU-minutes."]}}